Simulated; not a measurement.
{"formula": "La2Ru", "space_group": "C2/m", "property": "electric field gradients and quadrupole couplings", "method": {"name": "r²SCAN+rVV10", "program": "dft", "known_error": "In our tests on 74 crystals, 83 quadrupole couplings of various elements lay typically 10% from the measured ones, and within 25% four times in five, though small ones can be far off."}, "notes": ["The gradients are for atoms at rest. Vzz is the tensor's principal value of largest size. A coupling is the size of eQVzz/h, for the isotope's tabulated quadrupole moment Q (Stone, IAEA, INDC(NDS)-0833, 2021). A site's number counts its element's sites in the structure's order."], "caution": "Some of these results are doubtful; see the notes after them.", "values": {"sites": {"La1": {"Vzz_1e21_V_per_m2": 4.96, "asymmetry": 0.58, "Vzz_axis": "at 53° to its shortest bond (to Ru)", "isotope": "139La", "quadrupole_coupling_size_MHz": 24.7, "highest_NQR_line_MHz": 5.11}, "La2": {"Vzz_1e21_V_per_m2": -5.19, "asymmetry": 1.0, "isotope": "139La", "quadrupole_coupling_size_MHz": 25.9, "highest_NQR_line_MHz": 4.95}, "Ru": {"Vzz_1e21_V_per_m2": -9.95, "asymmetry": 0.58, "isotope": "101Ru", "quadrupole_coupling_size_MHz": 111, "highest_NQR_line_MHz": 31.4}}}, "structure": {"cell": {"a": 13.826, "b": 4.19, "c": 6.403, "beta": 103.18}, "sites": [["La", "4i", 0.1089, 0, 0.3232], ["La", "4i", 0.3503, 0, 0.1726], ["Ru", "4i", 0.2656, 0, 0.6837]], "relaxed_in": "r²SCAN+rVV10", "starting_structure": "a calculated one from the Alexandria database"}, "ground_state": {"method": "r²SCAN+rVV10", "program": "dft", "energy_above_hull_meV_per_atom": 58, "magnetic_order": "none"}, "notes_on_the_results": {"notes": ["At Ru, a coarser mesh of k-points may change the gradient by up to a quarter, or by 0.04 × 10²¹ V/m² where it is small.", "Where the asymmetry is near 1, Vzz's sign and axis say little.", "The remaining notes are on the crystal's structure and ground state.", "The crystal lies 58 meV per atom above another structure of this formula, one from OQMD in space group Pnma."]}, "run_times": {"this_property": ["r²SCAN+rVV10 single point with electric field gradients, 2 runs (6 atoms): 14 s (1,080 k-points) and 25 s (2,304 k-points) on 16 vCPUs (AMD EPYC)."]}}